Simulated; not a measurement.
{"property": "binding of a point defect to a dislocation", "host": "AlN", "host_structure": "wurtzite", "dislocation": "threading mixed (a+c) dislocation", "burgers_vector": "1/3⟨11-23⟩, 5.87 Å long", "line": "[0001]", "glide_plane": "{1-100}", "form": "a bonding that the learned potential proposed, split or spread over 8 Å", "defect": "S in place of N", "series": ["Substitutes for N, and its vacancy, at the threading mixed (a+c) dislocation in AlN, by defect", "S in place of N at the dislocations of AlN, by dislocation"], "definition": "The defect's energy in the perfect crystal less that at its best place found at the core, each over the same cell without it, so that a positive value means attraction. The defect is defined by the atoms added and removed, and may take any shape. The main value has the Fermi level at the middle of each method's own gap, and on each side the charge that HSE06 makes stable there, among those found. The cores' own bands keep their filling.", "cell": "A periodic cell of 672 atoms, 10.0 Å long along the line, has two straight dislocations of opposite sign. Each lies 17 Å from the nearest other, and the cell was strained to cancel its mean stress, except along the line. One dislocation takes the defect.", "method": "Plane-wave PAW DFT in our DFT code, at 0 K, with no vibrations or spin–orbit coupling. Every run has a cutoff of 330 eV (the middle of its fade, and below the program's default for many elements) and Gaussian smearing of 0.01 eV. r²SCAN relaxed the structures, at its own lattice. The values in HSE06 and a dielectric-dependent r²SCAN hybrid (23.6% exact exchange, which is 1/ε∞ in r²SCAN) are single points on those. Each supercell's energy follows our DFT code's search for lower electronic states, magnetic ones included. The reference is a perfect supercell of 672 atoms with the same length along the line. Forces are under 0.02 eV/Å, at the k-point (¼, ¼, ¼). Charged cells have Kumagai and Oba's correction, with r²SCAN's static permittivity (a mean of 8.2), and the two cells are aligned by the potential at the atoms farthest from the cores. A charge counts only where our own test finds its carriers bound to the defect, and not spread through the cell or along a core. A carrier that only a hybrid's own relaxation would trap is missed.", "search": "At the core the learned potential PET-MAD made 65 relaxations, from unlike sites and from random leaps. At each charge of the main search another learned potential relaxed 45 starts. DFT relaxed 11 structures: the lowest of those and some sites picked for their strain or bonding, and at other charges its own lowest and some with a bond opened. The perfect crystal was searched likewise, with 3 in DFT.", "known_errors": "This kind of calculation missed its small check against measurements. In Si, r²SCAN binds neutral O 44% and neutral B 90% more strongly than measured, and neutral Au 53% more weakly, though measurements average over sites. A weaker check of sites, mostly against images of nitride alloys, passed with 9 of 10: in eight cases in GaN, AlN and diamond (four from one experiment) r²SCAN puts the solute on the observed side of the core, as its size alone would, and in GaN it picks the dislocation that gathers more Al, but not the one that gathers more Mg. Binding energies in other hosts, and the charge levels, are unchecked. In 15 repeats, a cell with 1.8 times the atoms changed r²SCAN's binding by 0.025 eV (3%) on average, and by up to 0.08 eV (20%) for a charged dopant in GaAs. In 5, a longer line changed it by 0.016 eV (1%) on average. In 29 random cases, two searches from different seeds, one twice as wide and neither with exchanges of atoms, gave main values within 0.05 eV in 25. For a vacancy and an interstitial in SiC they differed by 0.6 and 0.7 eV (19 and 66%). In 6 cases the energy at some charge differed by over 0.1 eV, so the other charges and the levels are less sure. On 67 bindings in 14 semiconductors, r²SCAN in VASP differed by 0.024 eV (2%) on average, and at most by 0.18 eV (43%), for Cu in InP. That leaves out five in which VASP ended in another spin state, and those in which it gave no value. In 58 tests of r²SCAN, PBEsol and RPBE on small cells, these settings gave forces within 0.5% of those at 600 eV with the default cores.", "doubts": ["Some of these results are doubtful; see the notes after them."], "charge": {"in_the_perfect_crystal": 1}, "binding_energy_eV": {"r²SCAN": 2.6, "HSE06": 2.32, "dielectric-dependent r²SCAN hybrid": 2.71}, "by_charge": {"+1": {"r²SCAN at the core": "4 Al + 2 N at 2.29–2.86 Å, 0.0 μB", "r²SCAN in the perfect crystal": "4 Al at 2.21–2.26 Å, 0.0 μB", "binding_eV": {"r²SCAN": 2.19, "HSE06": 2.18}}, "0": {"r²SCAN at the core": "3 Al + 1 N at 2.28–2.83 Å, 1.0 μB", "r²SCAN in the perfect crystal": "leaves electrons in a band"}, "−1": {"r²SCAN at the core": "3 Al at 2.27–2.45 Å, 0.0 μB", "r²SCAN in the perfect crystal": "leaves electrons in a band"}, "−3": {"r²SCAN at the core": "changes the other dislocation's bonds, probably by passing carriers to it", "r²SCAN in the perfect crystal": "not calculated"}}, "charge_levels": {"about": "Transitions between the charges that count, in eV above the perfect crystal's valence edge, so with no shallow, hydrogen-like ones. HSE06 has only the charges that r²SCAN makes stable in or near its gap, at the core or in the crystal. The core's are given only within the window in which the clean core stays neutral, as judged by the clean array's bands and by opening or forming a bond to trap two carriers, with like trials of one. Here it's narrowed by a deeper trap, which separate runs found by relaxing a guest's charged form without the guest.", "r²SCAN": {"crystal's_gap": 4.91, "in_the_perfect_crystal": "none found", "window": [0.9, 3.23], "at_the_core": {"+1/0": 2.05, "0/−1": 2.76}, "binding_eV_with_the_Fermi_level_at_the_window's_ends": [2.19, 3.84]}, "HSE06": {"crystal's_gap": 5.59, "in_the_perfect_crystal": "none found", "window": [1.35, 3.78], "at_the_core": {"+1/0": 2.66, "0/−1": 3.22}, "binding_eV_with_the_Fermi_level_at_the_window's_ends": [2.18, 3.86]}}, "by_place": {"about": "r²SCAN's binding at each unlike place that it relaxed, with the charge +1 there and in the perfect crystal.", "columns": ["x from the core's middle (Å)", "y", "the clean site's volume (% over the crystal's)", "nearest atoms", "binding (eV)"], "rows": [[-0.1, -3.7, 17.2, "4 Al + 2 N at 2.29–2.86 Å", 2.19], [0.0, -3.7, 17.2, "4 Al + 1 N at 2.29–2.78 Å", 2.17], [-1.7, -3.1, 10.0, "4 Al + 1 N at 2.24–2.76 Å", 1.77], [1.5, -3.0, 8.1, "4 Al at 2.24–2.40 Å", 1.51], [9.2, 9.4, 0.0, "4 Al at 2.21–2.26 Å", 0.07, "between the dislocations"], [-1.4, 4.9, -8.1, "4 Al at 2.20–2.27 Å", -0.17]]}, "structures_in_r²SCAN": {"about": "Of the main states. Atoms are given in Å from the guest, with z along the line, and at the core y normal to {1-100}. The crystal's nearest neighbours are 1.89 Å apart. A Löwdin charge depends on its basis, and suits only a comparison of the two places.", "clean_core": {"period_ang": 4.98, "in_4.98_ang_of_line": {"rings_of_3_4_5_or_7_atoms": {"4": 2}, "atoms_without_their_four_usual_neighbours": {"Al bonded to 3 N": 2, "N bonded to 3 Al": 2}}, "shortest_and_longest_bonds_ang": {"Al–N": [1.78, 2.21]}, "least_and_greatest_bond_angle_deg": [82, 145]}, "at_the_core": {"ang_from_the_core's_middle": 3.7, "side": "away from the extra half-plane (stretched)", "clean_site's_Voronoi_volume_percent_over_the_crystal's": 17.2, "clean_site's_neighbours": {"Al": 3}, "electron's_potential_energy_at_the_clean_site_over_the_far_atoms'_eV": -0.14, "nearest_atoms": "3 Al + 1 N at 2.28–2.83 Å", "ang_off_its_site": 0.27, "host_atoms_that_moved_over_0.3_bonds": 3, "Lowdin_charge_e": -0.29, "moment_added_to_the_cell_muB": 1.0, "atoms": ["S 0.00 0.00 0.00", "Al -0.25 -2.15 0.72", "Al -2.15 0.82 0.13", "Al 1.86 0.86 1.37", "N 2.13 1.06 -1.53", "N -2.07 0.71 2.04", "Al -0.54 -0.11 -3.05", "Al -0.20 -0.20 3.17", "N -0.30 -1.98 -2.59", "N 1.38 -2.96 0.29", "N -0.22 -2.05 2.61", "N 3.28 -0.22 0.80"]}, "in_the_perfect_crystal": {"nearest_atoms": "4 Al at 2.21–2.26 Å", "ang_off_its_site": 0.03, "host_atoms_that_moved_over_0.3_bonds": 0, "Lowdin_charge_e": -0.24, "moment_added_to_the_cell_muB": 0.0, "charge_correction_eV": 0.06, "atoms": ["S 0.00 0.00 0.00", "Al -1.81 1.04 0.74", "Al 1.81 1.04 0.74", "Al 0.00 -2.09 0.74", "Al 0.00 0.00 -2.26", "N 0.00 -1.84 -2.51", "N 1.59 0.92 -2.51", "N -1.59 0.92 -2.51", "Al 0.00 0.00 3.12", "N 1.58 0.91 2.58", "N -1.58 0.91 2.58", "N 0.00 -1.83 2.58", "N 3.17 0.01 0.04", "N 1.58 -2.74 0.04", "N -3.17 0.01 0.04", "N -1.59 2.74 0.04", "N 1.59 2.74 0.04", "N -1.58 -2.74 0.04"]}}, "notes_on_the_results": {"doubts": ["Atoms over two bonds from the defect moved by up to 0.6 Å, so the core has shifted or been rebuilt, and the value holds for one defect in each 10 Å of line."]}, "run_times": ["r²SCAN relaxation of the host alone in the dipole's cell, with a search for lower electronic states, in our DFT code (672 atoms): 486 s on 16 vCPUs (AMD EPYC).", "a search of a defect's sites and shapes, with the learned potential PET-MAD, 2 runs (672 atoms): 268 to 330 s each on 16 vCPUs (AMD EPYC).", "r²SCAN relaxation of the defect in the dipole's cell, with a search for lower electronic states, in our DFT code, 11 runs (672 atoms): 23 to 77 s each on one H100.", "relaxations with a learned potential, and not DFT, 7 runs (672 atoms): 5 to 28 s each on one shared H100.", "r²SCAN relaxation of the host after the guest has left, in the dipole's cell, with a search for lower electronic states, in our DFT code, 7 runs (672 atoms): 23 to 33 s each on one H100.", "HSE06 single point of the defect in the dipole's cell, with a search for lower electronic states, in our DFT code, 3 runs (672 atoms): 41 to 43 s each on one H100.", "HSE06 single point of the host alone in the dipole's cell, with a search for lower electronic states, in our DFT code (672 atoms): 36 s on one H200.", "r²SCAN relaxation of carriers that the clean core traps, in the dipole's cell, with a search for lower electronic states, in our DFT code, 10 runs (672 atoms): 602 to 3,922 s each on 16 vCPUs (AMD EPYC, Intel Xeon).", "HSE06 single point of carriers that the clean core traps, in the dipole's cell, with a search for lower electronic states, in our DFT code, 2 runs (672 atoms): 37 to 50 s each on one H200.", "r²SCAN relaxation of the host after the guest has left, in the dipole's cell, with a search for lower electronic states, in our DFT code (672 atoms): 1,086 s on 16 vCPUs (Intel Xeon).", "HSE06 single point of carriers that the clean core traps, in the dipole's cell, with a search for lower electronic states, in our DFT code, 4 runs (672 atoms): 1,436 to 2,015 s each on 32 vCPUs (Intel Xeon).", "dielectric-dependent r²SCAN hybrid single point of the defect in the dipole's cell, with a search for lower electronic states, in our DFT code (672 atoms): 56 s on one H100.", "dielectric-dependent r²SCAN hybrid single point of the host alone in the dipole's cell, with a search for lower electronic states, in our DFT code (672 atoms): 53 s on one H200.", "r²SCAN relaxation of the host alone in the perfect supercell, with a search for lower electronic states, in our DFT code (672 atoms): 371 s on 16 vCPUs (AMD EPYC).", "r²SCAN relaxation of the defect in the perfect supercell, with a search for lower electronic states, in our DFT code, 3 runs (672 atoms): 23 to 38 s each on one H100.", "HSE06 single point of the defect in the perfect supercell, with a search for lower electronic states, in our DFT code (672 atoms): 41 s on one H100.", "HSE06 single point of the host alone in the perfect supercell, with a search for lower electronic states, in our DFT code (672 atoms): 45 s on one H200.", "dielectric-dependent r²SCAN hybrid single point of the defect in the perfect supercell, with a search for lower electronic states, in our DFT code (672 atoms): 59 s on one H100.", "dielectric-dependent r²SCAN hybrid single point of the host alone in the perfect supercell, with a search for lower electronic states, in our DFT code (672 atoms): 54 s on one H200."]}